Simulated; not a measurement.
{"formula": "BaAg2SnS4", "space_group": "I222", "property": "phonon spectrum", "method": {"name": "harmonic phonons by finite displacements in r²SCAN", "program": "The DFT code for the forces and phonopy 4.13 for the dynamical matrices, with our own scripts for the force constants, their interpolation and the sums", "known_error": "In our tests of r²SCAN on insulators without moments, the highest optical frequency at Γ, without any longitudinal shift, was typically 1.3% from the measured one (91 crystals) and the entropy at 298 K 1.2% (62), with nine in ten within about 6 and 4%, but one soft polar mode was 30% too low. Those tests had phonopy's usual interpolation, and not this one, which hasn't been tested against measurement. It's least sure for the softest sound waves, which it can make too stiff or too soft, and so for the displacements, above all in layers, chains or molecules."}, "notes": ["The force constants are from frozen waves at 5 distinct wavevectors, on a superlattice that is at least 12 Å across.", "The LO–TO splitting is from Born charges and ε∞ found by perturbation theory with r²SCAN.", "The optical frequencies at Γ are without the shift of the longitudinal modes.", "The sums over the modes are given whether or not the crystal survives to each temperature, and leave out anharmonicity and thermal expansion.", "An instability between the calculated wavevectors could be missed, as could a weak one to a uniform strain.", "The Debye temperature is that of a Debye spectrum with the same mean frequency, and can lie far from the usual one, which rests on the sound waves.", "Wavevectors q are in the reciprocal axes of the conventional cell.", "The values leave out spin–orbit coupling.", "The remaining notes are on the crystal's structure and ground state.", "r²SCAN puts Cu's and Ag's filled d levels too high, so such a compound's gap is typically 0.6 to 1.1 eV too narrow, and can close."], "values": {"has_imaginary_modes": false, "highest_frequency_cm-1": 368, "optical_frequencies_at_gamma_cm-1": [46, 53, 54, 56, 59, 68, 86, 99, 117, 142, 146, 161, 176, 213, 232, 255, 257, 330, 343, 346, 348], "highest_longitudinal_frequency_at_gamma_cm-1": 368, "frequencies_at_zone_boundary_cm-1": {"q = (0, 0, 1)": [35, 37, 40, 54, 62, 64, 66, 68, 78, 103, 106, 116, 132, 138, 155, 187, 188, 257, 263, 266, 337, 345, 347, 351], "q = (0, 1/2, 1/2)": [37, 42, 42, 48, 56, 57, 65, 65, 83, 87, 95, 115, 140, 142, 167, 181, 208, 234, 262, 265, 334, 345, 347, 353], "q = (1/2, 0, 1/2)": [37, 38, 45, 49, 57, 60, 71, 72, 80, 82, 90, 103, 140, 141, 164, 186, 220, 228, 258, 267, 334, 346, 347, 353], "q = (1/2, 1/2, 0)": [39, 42, 44, 45, 48, 57, 66, 69, 83, 84, 104, 105, 135, 141, 169, 180, 218, 234, 252, 265, 335, 345, 348, 351]}, "dispersion_cm-1": {"(ζ, 0, 0)": {"ζ = 0": [0, 0, 0, 46, 53, 54, 59, 61, 68, 86, 99, 117, 146, 155, 161, 176, 213, 232, 255, 272, 330, 343, 346, 368], "ζ = 1/4*": [21, 23, 45, 49, 50, 57, 60, 68, 70, 81, 99, 108, 144, 145, 165, 177, 219, 229, 254, 272, 332, 342, 347, 364], "ζ = 1/2*": [32, 39, 45, 47, 55, 60, 67, 71, 77, 80, 101, 102, 139, 141, 171, 176, 219, 231, 254, 271, 335, 343, 348, 355], "ζ = 3/4*": [36, 39, 42, 52, 52, 63, 68, 70, 71, 96, 105, 113, 136, 138, 172, 181, 194, 248, 261, 266, 338, 345, 347, 350], "ζ = 1": [35, 37, 40, 54, 62, 64, 66, 68, 78, 103, 106, 116, 132, 138, 155, 187, 188, 257, 263, 266, 337, 345, 347, 351]}, "(0, ζ, 0)": {"ζ = 0": [0, 0, 0, 46, 54, 55, 57, 59, 84, 86, 99, 117, 142, 158, 161, 176, 213, 232, 257, 274, 330, 343, 348, 361], "ζ = 1/4*": [22, 22, 35, 46, 55, 56, 57, 59, 82, 85, 98, 118, 141, 152, 166, 176, 219, 223, 259, 273, 331, 343, 348, 359], "ζ = 1/2*": [36, 38, 43, 46, 57, 58, 61, 71, 80, 83, 98, 118, 139, 143, 173, 174, 203, 234, 261, 270, 334, 343, 348, 353], "ζ = 3/4*": [37, 40, 41, 50, 58, 62, 65, 75, 77, 96, 102, 118, 135, 137, 166, 182, 189, 250, 263, 267, 337, 344, 348, 350], "ζ = 1": [35, 37, 40, 54, 62, 64, 66, 68, 78, 103, 106, 116, 132, 138, 155, 187, 188, 257, 263, 266, 337, 345, 347, 351]}, "(0, 0, ζ)": {"ζ = 0": [0, 0, 0, 46, 53, 55, 57, 59, 68, 86, 106, 117, 142, 146, 161, 209, 213, 237, 255, 257, 330, 346, 348, 358], "ζ = 1/4*": [18, 20, 29, 45, 52, 56, 58, 62, 73, 86, 100, 117, 141, 145, 162, 201, 212, 242, 257, 258, 331, 346, 348, 357], "ζ = 1/2*": [31, 35, 39, 44, 52, 59, 62, 78, 80, 87, 90, 118, 138, 142, 163, 187, 207, 249, 259, 261, 334, 346, 347, 354], "ζ = 3/4*": [35, 38, 39, 50, 59, 60, 66, 74, 79, 98, 99, 117, 134, 139, 159, 181, 198, 255, 262, 264, 336, 345, 347, 352], "ζ = 1": [35, 37, 40, 54, 62, 64, 66, 68, 78, 103, 106, 116, 132, 138, 155, 187, 188, 257, 263, 266, 337, 345, 347, 351]}}, "density_of_states": {"bin_width_cm-1": 20, "percent_of_modes": [0, 7, 17, 12, 9, 5, 5, 4, 5, 4, 3, 4, 4, 6, 0, 0, 4, 12, 0]}, "mean_frequency_cm-1": 157, "mean_frequency_by_element_cm-1": {"Ag": 73, "Ba": 74, "Sn": 146, "S": 222}, "debye_temperature_of_the_mean_frequency_K": 301, "widest_gap_cm-1": 56, "branch_groups": [{"branches": 12, "range_cm-1": [0, 118], "kinetic_energy_percent": {"Ag": 45, "Ba": 24, "Sn": 17, "S": 14}}, {"branches": 8, "range_cm-1": [132, 274], "kinetic_energy_percent": {"S": 87}}, {"branches": 4, "range_cm-1": [330, 368], "kinetic_energy_percent": {"S": 84, "Sn": 15}}], "zero_point_energy_meV_per_atom": 29.2, "vibrational_free_energy_meV_per_atom": {"50 K": 28, "100 K": 21, "200 K": -4, "298 K": -40, "600 K": -192, "1000 K": -454}, "vibrational_entropy_J_per_K_mol_atoms": {"50 K": 7.6, "100 K": 17.0, "200 K": 30.4, "298 K": 39.4, "600 K": 56.3, "1000 K": 68.9}, "isochoric_heat_capacity_J_per_K_mol_atoms": {"50 K": 10.5, "100 K": 16.6, "200 K": 21.7, "298 K": 23.3, "600 K": 24.5, "1000 K": 24.8}, "isochoric_specific_heat_at_298_K_J_per_g_K": 0.311, "mean_on_site_force_constant_N_per_m": {"Ag": 58, "Ba": 51, "Sn": 233, "S": 110}, "rms_displacement_along_one_axis_at_298_K_Å": {"Ag": 0.167, "Ba": 0.122, "Sn": 0.105, "S": 0.119}, "rms_displacement_along_one_axis_at_0_K_Å": {"Ag": 0.054, "Ba": 0.044, "Sn": 0.04, "S": 0.056}, "rms_displacement_by_axis_at_298_K_Å": {"Ag": {"a": 0.14, "b": 0.179, "c": 0.178}, "Ba": {"a": 0.132, "b": 0.124, "c": 0.11}, "Sn": {"a": 0.099, "b": 0.109, "c": 0.108}, "S": {"a": 0.112, "b": 0.117, "c": 0.127}}}, "structure": {"cell": {"a": 6.862, "b": 7.232, "c": 8.188}, "sites": [["Ag", "4i", 0, 0, 0.3134], ["Ba", "2b", 0.5, 0, 0], ["Sn", "2d", 0, 0.5, 0], ["S", "8k", 0.2031, 0.3088, 0.1701]], "relaxed_in": "r²SCAN", "starting_structure": "a measured one from the Crystallography Open Database"}, "ground_state": {"method": "r²SCAN", "program": "dft", "energy_above_hull_meV_per_atom": 0, "magnetic_order": "none"}, "notes_on_the_results": {"notes": ["For the interpolation, each force constant, apart from the dipoles' part, which is summed by Ewald's method, is shared among its pair's periodic images, with weights that fall as the seventh power of their distance, and the shares are then adjusted to meet Born and Huang's conditions of rotational invariance and zero stress. That leaves the modes at the superlattice's own wavevectors as they were calculated.", "The zone's boundary is listed only where a wave doubles the cell. The softest mode there has 89% of its kinetic energy on Ag. Ag moves furthest.", "The dispersion's lines are in the reciprocal axes of the conventional cell, and run from Γ up to the wave that doubles the primitive cell. A point with * is interpolated, which is least sure for the lowest branches, and can make a real mode imaginary, or an imaginary one real. At ζ = 0 the longitudinal modes have their shift for that direction."]}, "run_times": {"this_property": ["r²SCAN single point (8 atoms, 360 k-points): 31 s on 4 vCPUs (AMD EPYC).", "r²SCAN single point, 57 runs: from 15 s (8 atoms, 360 k-points) to 88 s (16 atoms, 180 k-points) on 16 vCPUs, summing to 31 min.", "r²SCAN DFPT permittivity and Born charges with their ground state (8 atoms, 5×5×5 k-mesh, further k-points of its own for the field's response): 17 s on 16 vCPUs (AMD EPYC).", "phonopy, phonon spectrum and thermal properties from given force constants (8 atoms): 4 s on 4 vCPUs (AMD EPYC).", "phonopy, phonon spectrum and thermal properties from given force constants (8 atoms): 17 s on 1 vCPU (Intel Xeon).", "phonopy, phonon density of states from given force constants (8 atoms): 8 s on 1 vCPU (Intel Xeon).", "phonopy, phonon dispersion from given force constants (8 atoms): 1 s on 1 vCPU (Intel Xeon).", "Together these used 8.5 vCPU-hours."]}}